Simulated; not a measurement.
{"formula": "CuNiCr4Se8", "space_group": "F-43m", "property": "vacancy", "of": {"defect": "Ni vacancy", "charge": 0}, "method": {"name": "r²SCAN supercell, relaxed in a fixed cell", "program": "dft", "known_error": "In 25 pure metals the vacancy's energy was 0.3 eV from the measured one on average and up to 1.1 eV off; no alloy or metallic compound was checked, and of magnetic compounds only two oxides, whose O vacancies were 0.3 and 0.9 eV too high."}, "notes": ["It is in a ferrimagnetic supercell of 56 atoms that repeats every 10.4 Å.", "In the compound the chemical potential of Ni is at most its element's, and wherever it is lower, the vacancy costs less by as much.", "The remaining notes are on the crystal's structure and ground state.", "Without a U, r²SCAN can turn an insulating sulfide or selenide with moments into a metal, as r²SCAN did GaV₄S₈ in our tests, though most such metals had no gap in HSE06 either.", "r²SCAN can give a metal moments that are too large, or that the real one lacks, and can choose the wrong order."], "values": {"formation_energy_with_its_atom_put_in_its_element_eV": 1.06, "the_same_with_no_atom_moved_eV": 1.15, "element_as": "ferromagnetic fcc Ni (space group Fm-3m)", "change_of_net_moment_muB": 0.7}, "structure": {"cell": {"a": 10.362}, "sites": [["Cu", "4a", 0, 0, 0], ["Ni", "4c", 0.25, 0.25, 0.25], ["Cr", "16e", 0.6259, 0.6259, 0.6259], ["Se", "16e", 0.3811, 0.3811, 0.3811], ["Se", "16e", 0.8676, 0.8676, 0.8676]], "relaxed_in": "r²SCAN", "starting_structure": "a calculated one from the Materials Project"}, "ground_state": {"method": "r²SCAN", "program": "dft", "energy_above_hull_meV_per_atom": 2, "magnetic_order": "ferrimagnetic"}, "notes_on_the_results": {"notes": ["Relaxing moves the nearest atoms: 4 Se by 0.02 Å outwards.", "A learned potential (PET-OMat) gave DFT its first guess, and found no other low minimum by pushing the atoms around this vacancy."]}, "run_times": {"this_property": ["The learned potential PET-OMat, relaxations of a supercell with a vacancy (55 atoms, 1 defect position): 36 s on 16 vCPUs (AMD EPYC).", "r²SCAN relaxation in a fixed cell, 2 runs (3×3×3 k-mesh, spin-polarised, 4 steps): 64 s (55 atoms) and 68 s (56 atoms) on 16 vCPUs (Intel Xeon).", "r²SCAN single point, 3 runs (spin-polarised): from 24 s (14 atoms, 8×8×8 k-mesh) to 4.1 min (55 atoms, 128 k-points) on 16 vCPUs (Intel Xeon), summing to 5.3 min.", "r²SCAN single point (14 atoms, 108 k-points, spin-polarised): 30 s on 4 vCPUs (Intel Xeon).", "Together these used 2.2 vCPU-hours.", "Its runs, timed or not, include those on the perfect crystal, but not any shared ones behind its element's energy."]}}